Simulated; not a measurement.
{"formula": "VS2", "space_group": "P6_3/mmc", "property": "effective masses", "method": {"name": "r²SCAN+rVV10 without spin–orbit coupling or phonons, as the bare bands' conductivity masses, averaged over each edge's carriers at 300 K", "program": "The DFT code and BoltzTraP2 26.3.1", "known_error": "We have no test on magnets, whose masses depend strongly on the functional."}, "notes": ["A carrier's mass is the harmonic mean over directions.", "The distance to the next band is the least at one k-point, among the states within 0.1 eV of the edge.", "The moments are held in their order, which a real crystal may have lost at 300 K. Another order, even of nearly the same energy, can halve or double a heavy mass.", "Coordinates of k are in the reciprocal axes of the conventional cell.", "The remaining notes are on the crystal's structure and ground state.", "r²SCAN+rVV10 can choose the wrong magnetic order, or give one to a crystal that really has none."], "caution": "Some of these results are doubtful; see the notes after them.", "structure": {"cell": {"a": 3.174, "c": 12.196}, "sites": [["V", "2c", "1/3", "2/3", 0.25], ["S", "4f", "1/3", "2/3", 0.6286]], "relaxed_in": "r²SCAN+rVV10", "starting_structure": "a calculated one from the Alexandria database"}, "values": {"electron_mass_mₑ": 1.8, "electron_masses_by_direction_mₑ": {"in the ab plane": 1.3, "along c": 29}, "electron_density_of_states_mass_mₑ": 7.6, "effective_density_of_conduction_states_at_300_K_per_cm3": 5.2e+20, "conduction_bottom_at": "near k = (0.41, 0, 0)", "distance_to_the_next_conduction_band_of_its_spin_eV": 0.6, "hole_mass_mₑ": 1.2, "hole_masses_by_direction_mₑ": {"in the ab plane": 1.5, "along c": 0.78}, "hole_density_of_states_mass_mₑ": 1.2, "effective_density_of_valence_states_at_300_K_per_cm3": 3.5e+19, "valence_top_at": "A", "distance_to_the_next_valence_band_of_its_spin_eV": 0.82}, "ground_state": {"method": "r²SCAN+rVV10", "program": "dft", "energy_above_hull_meV_per_atom": 14, "magnetic_order": "antiferromagnetic"}, "notes_on_the_results": {"notes": ["HSE06 puts the conduction bottom at K, so the electrons' masses may differ from these.", "The gap of these bands, 0.12 eV, is well under HSE06's, 0.71, but HSE06 can overstate the gaps of such compounds, so either may be the nearer.", "The real crystal may be a metal, without these band edges.", "The remaining notes are on the crystal's structure and ground state.", "Calculated moments can open a gap as narrow as this crystal's in one that is really a metal, as r²SCAN's do in TaSe₂, though a real gap may also be wider."]}, "run_times": {"this_property": ["r²SCAN+rVV10 single point with band energies, 2 runs (6 atoms, 432 k-points, spin-polarised): 9 s (bands at 1 k-point) and 11 s (bands at 63 k-points) on 4 vCPUs (AMD EPYC).", "r²SCAN+rVV10 single point with band energies, 4 runs (6 atoms, 432 k-points, spin-polarised): from 10 s (bands at 167 k-points) to 15 s (bands at 320 k-points) on 16 vCPUs (AMD EPYC), summing to 46 s.", "BoltzTraP2, band interpolation and Boltzmann transport (6 atoms, 6 bands, 366 irreducible k-points): 17 s on 4 vCPUs (AMD EPYC).", "Together these used 15 vCPU-minutes."]}}